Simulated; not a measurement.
{"formula": "Tl3Mn2Cl7", "space_group": "I4/mmm", "property": "altermagnetism and spin splitting", "method": {"name": "r²SCAN+U+rVV10 (U = 1.7 eV on Mn)", "program": "dft", "known_error": "Its classing of a given order agreed with a second analysis for all 137 antiferromagnets in our tests, so it is as sure as the calculated order and structure."}, "notes": ["The values leave out spin–orbit coupling.", "The remaining notes are on the crystal's structure and ground state.", "In our tests on five chlorides and bromides, the gap in r²SCAN with a U was up to 1.5 eV too narrow.", "With spin–orbit coupling a gap in r²SCAN+U+rVV10 is usually too narrow, so it needn't be nearer the real one than the gap without.", "r²SCAN+U+rVV10 can choose the wrong magnetic order, or give one to a crystal that really has none."], "values": {"is_altermagnet": false, "largest_spin_moment_within_a_sphere_μB": 4.42}, "structure": {"cell": {"a": 4.98, "c": 25.605}, "sites": [["Tl", "2a", 0, 0, 0], ["Tl", "4e", 0, 0, 0.182], ["Mn", "4e", 0, 0, 0.4006], ["Cl", "2b", 0, 0, 0.5], ["Cl", "4e", 0, 0, 0.3038], ["Cl", "8g", 0, 0.5, 0.0952]], "relaxed_in": "r²SCAN+U+rVV10 (U = 1.7 eV on Mn)", "starting_structure": "a calculated one from the Alexandria database"}, "ground_state": {"method": "r²SCAN+U+rVV10", "program": "dft", "energy_above_hull_meV_per_atom": 16, "magnetic_order": "antiferromagnetic"}, "notes_on_the_results": {"notes": ["In the calculated order, spins are opposed in all of the Mn–Mn pairs at 4.98 Å and in all at 5.09 Å. The real crystal's pattern can be another.", "It isn't an altermagnet, since a translation takes one spin's atoms to the other's, which makes the two spins' bands the same at every k-point. None of the orders that were searched is one."]}}